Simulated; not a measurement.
{"formula": "MnCoRhGa", "space_group": "F-43m", "property": "relaxed structure and formation energy", "method": {"name": "r²SCAN", "program": "dft", "known_error": "On magnetic metals in our tests, it missed measured formation enthalpies by 0.08 eV per atom and volumes by 2% on average."}, "notes": ["A learned potential took the relaxation's first steps, and DFT finished it. No distortion of lower symmetry was looked for, except any that an order of spins or orbitals brings, so the crystal may be unstable against one.", "The hull is built from a list of measured and predicted phases of these elements, in the same method. Most of those were relaxed by a learned potential and then loosely by DFT, which in a few left the potential's cell as it was.", "In our tests the cohesive energies of 22 transition metals missed by 0.4 eV per atom on average, and a compound carries its elements' errors in proportion.", "The states at the Fermi level are averaged over about 0.1 eV.", "Our list of phases has no other structure of this formula, so none was compared.", "r²SCAN puts the magnetic metals Cr, Fe and Co too low in energy beside many of their compounds, so one that has been made can seem unstable, most of all where that element is among its competing phases. In our tests, the formation energies of CoSb, Co₂P, Zr₂Co, HfCo₂, FeGe, FeSi and Cr₃Si lay about 0.1 to 0.2 eV per atom above measured ones, but those of Pt's alloys with Cr or Fe (CrPt₃, FePt, FePt₃ and Fe₃Pt) lay about as far below.", "r²SCAN can give a metal moments that are too large, or that the real one lacks, and can choose the wrong order."], "caution": "Some of these results are doubtful; see the notes after them.", "structure": {"cell": {"a": 5.902}, "sites": [["Mn", "4a", 0, 0, 0], ["Co", "4c", 0.25, 0.25, 0.25], ["Rh", "4d", 0.75, 0.75, 0.75], ["Ga", "4b", 0.5, 0.5, 0.5]], "relaxed_in": "r²SCAN", "before_relaxation": {"source": "a calculated one from the Materials Cloud three-dimensional crystals database, as copied in the data set Massive Atomic Diversity", "space_group": "F-43m", "cell": {"a": 5.817}, "sites": [["Mn", "4a", 0, 0, 0], ["Co", "4c", 0.25, 0.25, 0.25], ["Rh", "4d", 0.75, 0.75, 0.75], ["Ga", "4b", 0.5, 0.5, 0.5]]}}, "values": {"formation_energy_eV_per_atom": -0.441, "energy_above_hull_meV_per_atom": 33, "cohesive_energy_eV_per_atom": 4.5, "band_gap_eV": 0.0, "states_at_fermi_level_per_eV_per_atom": 0.26, "unenhanced_sommerfeld_coefficient_mJ_per_K2_per_mol_of_atoms": 0.62, "density_g_per_cm3": 9.25, "volume_Å3_per_atom": 12.85, "magnetic_order": "antiferromagnetic", "kind_of_order_is_decided_in_this_method": true, "net_moment_μB_per_formula_unit": 0.0, "dimensions_of_bonding": 3, "is_polar": false, "nearest_neighbours_Å": {"Co–Ga": 2.56, "Mn–Co": 2.56, "Mn–Rh": 2.56}, "neighbours": {"Mn": "4 Co at 2.56 Å, 4 Rh at 2.56 Å and 6 Ga at 2.95 Å", "Co": "4 Ga at 2.56 Å, 4 Mn at 2.56 Å and 6 Rh at 2.95 Å", "Rh": "4 Mn at 2.56 Å, 4 Ga at 2.56 Å and 6 Co at 2.95 Å", "Ga": "4 Co at 2.56 Å, 4 Rh at 2.56 Å and 6 Mn at 2.95 Å"}, "lowest_mixture_of_other_formulas": [{"formula": "MnRh4Ga3", "space_group": "R-3m", "share_of_atoms": 0.5, "formation_energy_eV_per_atom": -0.741, "structure_is_by_analogy": true}, {"formula": "Mn4Co11Ga5", "space_group": "R-3m", "share_of_atoms": 0.25, "formation_energy_eV_per_atom": -0.213, "structure_is_by_analogy": true}, {"formula": "Mn2Co", "space_group": "I4/mmm", "share_of_atoms": 0.163, "formation_energy_eV_per_atom": -0.227, "structure_is_from": "our own calculations"}, {"formula": "MnCo2", "space_group": "Cmmm", "share_of_atoms": 0.087, "formation_energy_eV_per_atom": -0.151, "structure_is_from": "our own calculations"}], "energy_above_that_mixture_meV_per_atom": 33}, "measured": ["Measured on CoRhMnGa (alloy, Fm-3m): saturation moment per atom 0.8475 μB (5 K, SQUID magnetometry)."], "notes_on_the_results": {"notes": ["The formation energy is relative to antiferromagnetic δ-Mn (lower in r²SCAN than its usual form), ferromagnetic fcc Co (lower in r²SCAN than its usual form), fcc Rh and α-Ga.", "In its magnetic order, a distortion strains the crystal by up to 0.4% and shifts atoms by up to 0.04 Å, which is averaged out in the structure that is given.", "Its electrons could fill whole bands, but these overlap the next by at least 1.16 eV."]}, "run_times": {"relaxation_and_ground_state": ["r²SCAN single point, 11 runs (spin-polarised): from 6 s (4 atoms, 6×6×6 k-mesh) to 4.0 min (16 atoms, 256 k-points, light settings) on 4 vCPUs, summing to 15 min.", "r²SCAN single point (16 atoms, 256 k-points, spin-polarised, light settings): 38 s on 16 vCPUs (AMD EPYC).", "r²SCAN single point (16 atoms, 1,024 k-points, spin-polarised): 16 s on one H100 GPU.", "r²SCAN relaxation, 2 runs (spin-polarised): 31 s (4 atoms, 9×9×9 k-mesh, 4 steps) and 93 s (8 atoms, 392 k-points, 5 steps) on 4 vCPUs.", "r²SCAN relaxation, 2 runs (spin-polarised): 57 s (4 atoms, 16×16×16 k-mesh, 4 steps) and 68 s (16 atoms, 196 k-points, 5 steps) on 16 vCPUs (AMD EPYC).", "r²SCAN relaxation (16 atoms, 256 k-points, spin-polarised, 6 steps): 24 s on one H100 GPU.", "r²SCAN single point with band energies (16 atoms, 1,024 k-points, bands at 111 k-points, spin-polarised): 2.2 min on 16 vCPUs (AMD EPYC).", "Together these used 2.4 vCPU-hours and 41 s of an H100."]}}